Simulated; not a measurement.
{"formula": "Ca2Ni3Sn2", "space_group": "Pmma", "property": "plasma frequency and Fermi velocity", "method": {"name": "r²SCAN", "program": "The DFT code and BoltzTraP2 26.3.1", "known_error": "In our tests on 28 metals, its plasma frequencies missed the measured ones by 13% in the median and were mostly too high, most of all in the magnets Fe and FeSn, at 1.7 and 2.6 times the measured."}, "notes": ["BoltzTraP2 interpolated the bands from 320 irreducible k-points. The sums over the Fermi surface are at 300 K, without spin–orbit coupling. The plasma frequency is Drude's, unscreened. All electrons are taken to have one mean free path λ, which isn't calculated. Correlations that make electrons heavier are left out."], "values": {"plasma_frequency_eV": 2.86, "rms_fermi_velocity_1e5_m_per_s": 3.36, "resistivity_times_mean_free_path_1e-16_ohm_m2": 22.2, "lowest_plasma_frequency_eV": 1.3, "highest_plasma_frequency_eV": 3.61, "resistivity_times_mean_free_path_along_best_axis_1e-16_ohm_m2": 14.6, "resistivity_times_mean_free_path_along_worst_axis_1e-16_ohm_m2": 70.7}, "structure": {"cell": {"a": 9.292, "b": 4.248, "c": 7.27}, "sites": [["Ca", "2a", 0, 0, 0], ["Ca", "2f", 0.25, 0.5, 0.3465], ["Ni", "2e", 0.25, 0, 0.6867], ["Ni", "4j", 0.0764, 0.5, 0.6533], ["Sn", "2c", 0, 0, 0.5], ["Sn", "2f", 0.25, 0.5, 0.9121]], "relaxed_in": "r²SCAN", "starting_structure": "a calculated one, made by putting other elements into a structure from the Materials Project or the Crystallography Open Database and relaxing it with the learned potential PET-OMat"}, "ground_state": {"method": "r²SCAN", "program": "dft", "energy_above_hull_meV_per_atom": 30, "magnetic_order": "none"}, "notes_on_the_results": {"notes": ["The plasma frequency is 3.61 eV along b, 3.14 along a and 1.30 along c, with a root mean square of 2.86. On their own k-mesh, these sums have 0.57 states per eV and atom at the Fermi level.", "The resistivity times λ is 14.6 × 10⁻¹⁶ Ω m² along b, 19.1 along a and 70.7 along c, with a harmonic mean of 22.2."]}, "run_times": {"this_property": ["r²SCAN single point with band energies, 5 runs (14 atoms, 168 k-points): from 12 s (bands at 60 k-points) to 44 s (bands at 320 k-points) on 16 vCPUs, summing to 2.0 min.", "BoltzTraP2, band interpolation and Boltzmann transport, 3 runs (14 atoms, 8 bands): from 3 s (320 irreducible k-points) to 4 s (144 irreducible k-points) on 4 vCPUs (Intel Xeon), summing to 11 s.", "Together these used 34 vCPU-minutes."]}}